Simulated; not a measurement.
{"molecule": "Te(iPr)2", "what": "The cross section and rate for the ionisation of diisopropyltellurium by electrons, with its polarisability, in the gas", "formula": "C6H14Te", "ligands": {"iPr": "isopropyl"}, "about": "Each species is calculated as one molecule in vacuum, in its lowest form found. Molecules are chosen to fill series, and some have never been made.", "series": ["The ions of M(iPr)2, in the gas", "The ions of Te(iPr)X, in the gas", "The ions of TeX2, in the gas", "The ions of TeH₂₋ₙ(iPr)ₙ, in the gas", "The ions of Te(iPr)₂₋ₙFₙ, in the gas", "The ions of Te(iPr)₂₋ₙClₙ, in the gas"], "method": {"structure": "The lowest form found of the neutral, a singlet, from starts that the learned potential OrbMol-v2 proposed. It was relaxed in ωB97X-D3(BJ), in PySCF.", "cross_section": "The binary-encounter-Bethe (BEB) model of Kim and Rudd (Phys. Rev. A 50, 3954), a formula with no fitted constant, on the binding and kinetic energies of Hartree–Fock orbitals from PySCF 2.15.1. Those are in def2-TZVP. The level with the largest share (94%) of the orbital that ωB97X-D3(BJ)'s ion lacks is moved to ωB97M-V's vertical ionisation energy, as is any that lies above that, and the others keep Hartree–Fock's energies, which are often too deep. The rates depend strongly on those levels, so they're rougher than the peak. It's the total over all the ions that a collision gives, but leaves out excitation followed by autoionisation. Orbitals of like energies are listed together. Atoms beyond Ne have that basis uncontracted, and SBKJC core potentials, after Huo and Kim (Chem. Phys. Lett. 319, 576). Ionisation from those cores is left out.", "on_G₀W₀'s_levels": "The same sum, on ωB97X-D3(BJ)'s orbitals in that basis, with their binding energies from PySCF's G₀W₀ (density-fitted, by analytic continuation), and with no level moved. Each estimates a band of the photoelectron spectrum, without spin–orbit coupling, though beyond about 20 eV a real band often breaks up into satellites. Levels that DFT puts deeper than 40 eV only keep DFT's energies, and are marked so. A level's make-up is Löwdin's, in the free atoms' orbitals.", "dipole_and_polarisability": "ωB97M-V without its VV10 term, in PySCF, with all electrons in x2c-TZVPPall and diffuse functions. The polarisability is the electronic part alone, from the dipole in small static fields."}, "checks_against_measurements": ["On 13 measured peak cross sections of main-group molecules (etchants, CO2 and halides of Si, Ga, Ge and Sn), BEB on Hartree–Fock's levels is off by a mean of 1.54 Å² (20.6%), and it misses the limits that were set beforehand (20% in values, 50% in their differences, and 85% of those with the right sign). Its mean signed error is -9.8%, and its largest is 3.71 Å². Its differences between related molecules are 38% off, and 10 of the 11 that are clearly not zero have the right sign. On those 13, BEB on G₀W₀'s levels is off by 22.7%, and misses the limits too. On 7 more (alcohols, oxides of nitrogen and C2H2), which are too few to judge, the two are off by 12.5% and 20.6%, or 16.1% and 19.5% with a rough value for SiMe4.", "The rates, and the cross sections away from the peak, aren't checked.", "On 240 measured photoelectron bands up to 20 eV, of 50 small closed-shell molecules with no metal (matched in order), G₀W₀ is off by a mean of 0.24 eV (1.6%) and at most 1.0 eV, which passes the limit of 3% that was set beforehand. On 58 measured first bands of closed shells, many with heavy atoms, G₀W₀ is off by a mean of 0.15 eV (1.3%) and at most 0.5 eV, which passes the limit of 3% that was set beforehand. Radicals' aren't checked.", "On 16 measured polarisabilities (of hydrides, halides, three metallocenes and OsO4), ωB97M-V is off by a mean of 0.31 Å³ (3.6%), which passes the limit of 6% that was set beforehand, as do its trends. It had no case like this one, so this counts as unchecked."], "vertical_ionisation_energy_eV": {"ωB97M-V": 7.49, "PBE0-D3(BJ)": 7.4, "r²SCAN-D4": 7.38, "B2GP-PLYP-D3(BJ)": 7.45, "CCSD(T)": 7.55}, "Hartree–Fock_orbitals_[binding_eV,kinetic_eV,electrons]": [[7.6, 13.2, 2, "moved to the ionisation energy"], [9.9, 20.9, 2], [10.6, 27.8, 2], [13.2, 31.2, 4], [13.4, 31.9, 4], [14.7, 26.8, 4], [15.2, 27.6, 4], [15.6, 25.3, 2], [16.2, 24.9, 2], [17.0, 24.4, 4], [19.6, 23.3, 2], [21.5, 33.2, 2], [22.9, 24.0, 2], [25.5, 34.9, 4], [29.0, 33.7, 4], [305.7, 435.9, 12]], "BEB_cross_section_Å²": {"8 eV": 0.216, "10 eV": 1.1, "12 eV": 2.34, "15 eV": 4.44, "20 eV": 9.16, "30 eV": 15.8, "50 eV": 20.9, "70 eV": 21.6, "100 eV": 20.6, "200 eV": 15.8, "500 eV": 9.07, "1000 eV": 5.44}, "its_peak": {"eV": 68, "Å²": 21.6}, "BEB_rate_coefficient_for_Maxwellian_electrons_m³_per_s": {"kT = 2 eV": {"value": 1.3e-15, "with_the_methods'_highest_and_lowest_ionisation_energies": [1.3e-15, 1.4e-15]}, "kT = 3 eV": {"value": 7.4e-15, "with_the_methods'_highest_and_lowest_ionisation_energies": [7.3e-15, 7.7e-15]}, "kT = 5 eV": {"value": 3.7e-14, "with_the_methods'_highest_and_lowest_ionisation_energies": [3.7e-14, 3.8e-14]}, "kT = 10 eV": {"value": 1.7e-13, "with_the_methods'_highest_and_lowest_ionisation_energies": [1.7e-13, 1.7e-13]}}, "on_G₀W₀'s_levels": {"G₀W₀_levels_[binding_eV,kinetic_eV,electrons,make-up]": [[7.5, 13.8, 2, "95% Te 5p"], [9.6, 22.1, 2, "49% Te 5p, 31% C 2p"], [10.1, 28.6, 2, "53% C 2p, 27% Te 5p"], [12.4, 32.2, 6, "65% C 2p, 32% H 1s"], [12.5, 31.6, 2, "65% C 2p, 33% H 1s"], [13.9, 28.2, 6, "63% C 2p, 34% H 1s"], [14.3, 27.3, 2, "60% C 2p, 29% H 1s"], [14.6, 25.4, 2, "59% C 2p, 27% H 1s"], [15.1, 25.5, 2, "66% C 2p, 26% H 1s"], [15.7, 24.7, 4, "68% C 2p, 24% H 1s"], [17.6, 26.8, 2, "37% C 2p, 22% H 1s"], [19.2, 34.0, 2, "34% C 2s, 32% H 1s"], [20.1, 21.9, 2, "36% Te 5s, 28% C 2p"], [22.4, 35.8, 4, "48% C 2s, 34% H 1s"], [25.0, 34.0, 4, "62% C 2s, 22% H 1s"], [279.7, 435.5, 12, "99% C 1s", "DFT's"]], "BEB_cross_section_Å²": {"8 eV": 0.229, "10 eV": 1.15, "12 eV": 2.49, "15 eV": 5.24, "20 eV": 10.7, "30 eV": 18.2, "50 eV": 23.5, "70 eV": 24.0, "100 eV": 22.8, "200 eV": 17.4, "500 eV": 9.88, "1000 eV": 5.91}, "its_peak": {"eV": 65, "Å²": 24.1}, "BEB_rate_coefficient_for_Maxwellian_electrons_m³_per_s": {"kT = 2 eV": 1.5e-15, "kT = 3 eV": 8.4e-15, "kT = 5 eV": 4.3e-14, "kT = 10 eV": 1.9e-13}, "agreement": "Its first level, at 7.46 eV, is 1% below ωB97M-V's vertical ionisation energy without its spin–orbit shift. Its peak is 11% above that on Hartree–Fock's levels, and its rate at kT = 3 eV is 13% above theirs."}, "in_ωB97M-V": {"dipole_moment_D": 1.52, "mean_polarisability_Å³": 17.9}, "atoms_in_ωB97X-D3(BJ)_Å": "Te 0.000 0.000 0.000; C -1.734 -1.293 -2.162; C -0.281 -0.895 -1.926; C 0.224 0.097 -2.972; H -2.088 -2.025 -1.420; H -2.394 -0.413 -2.111; H -1.849 -1.751 -3.161; H 0.360 -1.789 -1.940; H 1.279 0.365 -2.805; H 0.141 -0.336 -3.983; H -0.370 1.026 -2.956; C -0.703 -1.191 2.642; C -0.810 -1.599 1.174; C -0.112 -2.924 0.890; H 0.351 -1.070 2.943; H -1.225 -0.242 2.842; H -1.148 -1.966 3.289; H -1.872 -1.668 0.897; H -0.210 -3.225 -0.164; H 0.963 -2.858 1.124; H -0.549 -3.728 1.508", "run_times": ["ωB97X-D3(BJ) relaxations of a neutral species, with its vibrations, and its single points in four functionals and with spin–orbit coupling, and its ions at that structure, its Hartree–Fock orbitals and its dipole in small fields, in PySCF (21 atoms): 634 s on 8 vCPUs (AMD EPYC).", "ωB97X-D3(BJ) single points of a neutral and its cation, with the neutral's Hartree–Fock orbitals and G0W0 levels, in PySCF (21 atoms): 148 s on 8 vCPUs (AMD EPYC)."]}